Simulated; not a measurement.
{"formula": "GaAl7N8", "space_group": "Cm", "property": "a dopant's or impurity's charge states, levels and formation energy", "of": {"defect": "P on Al's site", "site": ["Al", "4b", 0.2511, 0.2502, 0.5008]}, "series": ["Guests on Al's site in GaAl7N8 (Cm)", "P on Al's site in different crystals"], "results": {"r²SCAN": {"method": {"name": "r²SCAN supercell at one k-point, searched from several starting structures in PBEsol, corrected for its size, and set against HSE06's band edges, with the energies of the states that are stable or nearly so from a larger supercell of 128 atoms", "program": "VASP 6.6.1 for the supercells and the alignment of the band edges, and our DFT code for the host's permittivities, gap in HSE06 and competing phases, with our own scripts for the search, the relaxations and the size correction", "known_error": "As it's run here, against 16 measured levels of s and p elements on a site (12 in Si or Ge), this method was 0.09 eV off on average, or 7% of the gap (34% at worst), where guessing mid-gap is 31% off. That passed our mark. It gave no value for 2 more. The tests of the method as it's run here weren't blind: the calculation, and our rules for which values count, were refined after results on those cases had been seen, though nothing was fitted to them. Formation energies were checked only for 8 interstitial 3d metals in Si, and were 0.43 eV (16%) from measured ones on average, and mostly too low.", "formation_energies": "They are VASP's, all raised by 0.01 eV, which is our DFT code's difference from it on single points at a charge of +2, each with its own elements. That is because VASP's PAW files here are lighter."}, "values": {"host_band_gap_in_HSE06_eV": 5.23, "stable_charges": [2, 0, -2], "further_charges_may_be_stable": true, "transition_levels": [{"charges": "+2/0", "above_valence_band_eV": 4.01, "below_conduction_band_eV": 1.22}, {"charges": "0/-2", "above_valence_band_eV": 4.76, "below_conduction_band_eV": 0.47}], "formation_energy_with_fermi_level_at_valence_band_top_eV": {"+2": -3.45, "0": 4.57, "-1": 9.38, "-2": 14.09, "-3": 19.74, "-4": 25.17}, "formation_energy_with_fermi_level_in_mid_gap_eV": 1.78, "growth_for_these_energies": {"favours_the_defect": "most", "chemical_potentials_from_elements_at_0_K_eV": {"P": -0.78, "Al": -2.23}, "in_equilibrium_with": ["N₂ gas at 1000 K and 1 bar", "solid GaP from the Materials Project", "solid GaN from the Materials Project", "solid AlN from the Materials Project"]}}, "bader_charges": {"method": "Bader's partition of r²SCAN's density in our DFT code, on VASP's structures and spins, in units of e. They are usually much smaller than formal charges.", "by_the_cell's_charge": {"+2": {"guest": 3.49, "atom_that_it_replaces": 2.5, "nearest_neighbours": [{"element": "N", "count": 4, "mean_charge": -2.28, "in_the_perfect_crystal": -2.39}]}, "0": {"guest": 1.94, "atom_that_it_replaces": 2.5, "nearest_neighbours": [{"element": "N", "count": 3, "mean_charge": -2.21, "in_the_perfect_crystal": -2.36}]}, "−2": {"guest": 0.46, "atom_that_it_replaces": 2.5, "nearest_neighbours": [{"element": "N", "count": 2, "mean_charge": -2.13, "in_the_perfect_crystal": -2.29}]}}}, "second_code": {"method": "Our DFT code repeated the stable states in r²SCAN as single points on VASP's structures and spins, with its own PAW files and its own energies of the elements. It then searched each for a lower electronic state, with the spin free and the atoms held. The structures, the band edges, any change in a larger supercell and any hydrogen-like estimate are taken from the first calculation, so those aren't checked.", "levels_above_valence_band": {"(+2/0)": {"VASP_eV": 4.01, "dft_eV": 4.0, "difference_as_percent_of_the_gap": -0.2}, "(0/−2)": {"VASP_eV": 4.76, "dft_eV": 4.74, "difference_as_percent_of_the_gap": -0.3}}, "formation_energy_from_the_elements_in_mid_gap": {"VASP_eV": 3.22, "dft_eV": 3.23, "difference_as_percent": 0.2}, "search_by_charge": {"+2": "It found no state more than 0.05 eV lower.", "0": "It found no state more than 0.05 eV lower.", "−2": "It found no state more than 0.05 eV lower."}}, "g0w0": {"method": "Our DFT code ran G₀W₀ from r²SCAN, without spin–orbit coupling, on the host's own cell, with a k-mesh of 3×3×3, and on the defect's closed shells, with the supercell's 64 sites and one k-point. A closed shell's quasiparticle gives the level with the atoms held, and our own code corrects that for the cell's size, taking its charge as a point. VASP's energy of the relaxation that follows is added where an electron leaves, and subtracted where one arrives. A level that takes several electrons at once is the mean of its steps. These levels weren't converged in the cell's size or checked against measurements, and a d or f level can depend strongly on the functional from which G₀W₀ starts.", "host's_gap_eV": 5.96, "levels": {"(0/−2)": {"r²SCAN's_level_as_percent_of_HSE06's_gap": 91, "G₀W₀'s_level_above_its_valence_band_eV": 5.11, "as_percent_of_its_gap": 86, "steps": [{"from_charge": 0, "to_charge": -1, "G₀W₀'s_level_with_the_atoms_held_eV": 6.57, "r²SCAN's_relaxation_energy_eV": 1.26, "change_in_a_larger_supercell_eV": -0.03}, {"from_charge": -2, "to_charge": -1, "G₀W₀'s_level_with_the_atoms_held_eV": 4.0, "r²SCAN's_relaxation_energy_eV": 0.82, "change_in_a_larger_supercell_eV": 0.11}]}}}}, "HSE06": {"method": {"name": "HSE06 supercell at one k-point, with the atoms relaxed from where r²SCAN left them after a search in PBEsol, and corrected for its size, with r²SCAN's changes of energy in a larger supercell of 128 atoms", "program": "Our DFT code, after the semilocal runs in VASP 6.6.1, with our own scripts for the search, the relaxations and the size correction", "known_error": "As it's run here, against 18 measured levels of s and p elements on a site (13 in Si or Ge), this method was 0.08 eV off on average, or 9% of the gap (36% at worst), and mostly too high, where guessing mid-gap is 32% off. That passed our mark. The tests of the method as it's run here weren't blind: the calculation, and our rules for which values count, were refined after results on those cases had been seen, though nothing was fitted to them."}, "values": {"host_band_gap_eV": 5.23, "stable_charges": [2, 0, -2], "transition_levels": [{"charges": "+2/0", "above_valence_band_eV": 3.94, "below_conduction_band_eV": 1.29}, {"charges": "0/-2", "above_valence_band_eV": 4.69, "below_conduction_band_eV": 0.54}]}}, "DD-RSH-CAM": {"method": {"name": "DD-RSH-CAM supercell at one k-point, with the atoms relaxed from where r²SCAN left them after a search in PBEsol, and corrected for its size, with r²SCAN's changes of energy in a larger supercell of 128 atoms", "program": "Our DFT code, after the semilocal runs in VASP 6.6.1, with our own scripts for the search, the relaxations and the size correction", "known_error": "As it's run here, against 16 measured levels of s and p elements on a site (13 in Si or Ge), this method was 0.10 eV off on average, or 10% of the gap (42% at worst), and mostly too high, where guessing mid-gap is 31% off. That passed our mark. It gave no value for 2 more. The tests of the method as it's run here weren't blind: the calculation, and our rules for which values count, were refined after results on those cases had been seen, though nothing was fitted to them."}, "values": {"host_band_gap_eV": 5.99, "stable_charges": [2, 0, -2], "transition_levels": [{"charges": "+2/0", "above_valence_band_eV": 4.55, "below_conduction_band_eV": 1.44}, {"charges": "0/-2", "above_valence_band_eV": 5.27, "below_conduction_band_eV": 0.72}]}}}, "formation_energy_from_the_elements_in_mid_gap": {"about": "The guest comes from its element at 0 K, and any atom that it replaces returns to its own, so no compound limits their chemical potentials. The Fermi level is in the middle of HSE06's gap, and each method has its own lowest charge there. The elements have r²SCAN's structures and magnetic orders in each method, but for weak moments and moves worth under 0.05 eV, and any change that r²SCAN found in a larger supercell is added in each. Unless it's noted otherwise, the r²SCAN and rev-vdW-DF2 values are VASP's, shifted by our DFT code's difference from it on single points in r²SCAN. The HSE06 value comes from the same code and supercells as its levels, with no dispersion forces. The rev-vdW-DF2 value comes from single points in VASP on r²SCAN's structures and spins, at each charge within 0.5 eV of the lowest in r²SCAN. HSE06's and rev-vdW-DF2's formation energies haven't been checked against measurements.", "r²SCAN": {"program": "VASP, shifted towards our DFT code", "charge": 2, "energy_eV": 3.23}, "HSE06": {"program": "our DFT code", "charge": 2, "energy_eV": 3.14, "by_charge_with_fermi_level_at_valence_band_top_eV": {"+2": -2.09, "0": 5.79, "−2": 15.17}}, "rev-vdW-DF2": {"program": "VASP, shifted towards our DFT code", "charge": 2, "energy_eV": 3.23}, "agreement": {"on_the_sign": "they agree", "spread_eV": 0.09, "spread_as_percent_of_the_mean_size": 3}}, "explaining_quantities": {"about": "These are for the first supercell, and the charges that came out stable, except those whose energy is only an estimate. Each functional relaxes from the last one's structure, and stops once it's predicted to gain under 8 meV more (16 in r²SCAN, after its first step), so distances may be a few hundredths of an Å off its own minimum, or still the last one's. One k-point can split bonds that should be equal, by as much as 6% for a soft centre in a narrow gap, and so a splitting of that size doesn't show a real distortion. A guest's move off its site may be false too. Orbitals are Kohn–Sham ones at the supercell's one k-point, which misses the band edges, and count from that functional's own valence-band top with no correction for the cell's charge, so they aren't transition levels. The nearest atoms needn't all be bonded.", "host_band_edges_on_r²SCAN's_structure_with_the_mean_potentials_aligned": {"r²SCAN": {"valence_band_top_eV": 0.0, "conduction_band_bottom_eV": 4.48}, "HSE06": {"valence_band_top_eV": -0.63, "conduction_band_bottom_eV": 4.59}}, "host_static_permittivity_in_r²SCAN_principal_values": [8.0, 8.0, 9.3], "r²SCAN": {"moments_and_shares": "within VASP's atomic spheres", "nearest_atoms_of_the_replaced_atom_Å": {"N": [1.88, 1.88, 1.89, 1.9]}, "by_charge": {"+2": {"nearest_atoms_Å": {"N": [1.68, 1.69, 1.69, 1.69]}, "guest_off_its_site_Å": 0.01, "largest_move_of_a_host_atom_Å": 0.2, "the_cell's_moment_μB": 0, "highest_filled_orbital": {"eV": -0.27, "percent_on_the_guest": 0}, "lowest_empty_orbital": {"eV": 5.07, "percent_on_the_guest": 5}}, "0": {"nearest_atoms_Å": {"N": [1.76, 1.77, 1.78, 2.83]}, "guest_off_its_site_Å": 0.09, "the_cell's_moment_μB": 0, "highest_filled_orbital": {"eV": 1.91, "percent_on_the_guest": 30}, "lowest_empty_orbital": {"eV": 5.07, "percent_on_the_guest": 9}}, "-2": {"nearest_atoms_Å": {"N": [1.82, 1.83], "Al": [2.49, 2.58]}, "guest_off_its_site_Å": 0.6, "largest_move_of_a_host_atom_Å": 0.82, "the_cell's_moment_μB": 0, "highest_filled_orbital": {"eV": 2.94, "percent_on_the_guest": 46}, "lowest_empty_orbital": {"eV": 5.19, "percent_on_the_guest": 8}}}}, "HSE06": {"moments_and_shares": "Hirshfeld's and Voronoi's, in our DFT code", "nearest_atoms_of_the_replaced_atom_Å": {"N": [1.88, 1.88, 1.89, 1.9]}, "by_charge": {"+2": {"nearest_atoms_Å": {"N": [1.68, 1.68, 1.69, 1.69]}, "guest_off_its_site_Å": 0.01, "largest_move_of_a_host_atom_Å": 0.21, "the_cell's_moment_μB": 0, "highest_filled_orbital": {"eV": -0.29, "percent_on_the_guest": 0}, "lowest_empty_orbital": {"eV": 5.86, "percent_on_the_guest": 3}}, "0": {"nearest_atoms_Å": {"N": [1.76, 1.76, 1.77, 2.84]}, "guest_off_its_site_Å": 0.09, "largest_move_of_a_host_atom_Å": 0.85, "the_cell's_moment_μB": 0, "highest_filled_orbital": {"eV": 1.96, "percent_on_the_guest": 32}, "lowest_empty_orbital": {"eV": 5.86, "percent_on_the_guest": 10}}, "-2": {"nearest_atoms_Å": {"N": [1.82, 1.83], "Al": [2.51, 2.59]}, "guest_off_its_site_Å": 0.58, "largest_move_of_a_host_atom_Å": 0.82, "the_cell's_moment_μB": 0, "highest_filled_orbital": {"eV": 3.05, "percent_on_the_guest": 44}, "lowest_empty_orbital": {"eV": 5.94, "percent_on_the_guest": 13}}}}, "DD-RSH-CAM": {"moments_and_shares": "Hirshfeld's and Voronoi's, in our DFT code", "nearest_atoms_of_the_replaced_atom_Å": {"N": [1.88, 1.88, 1.89, 1.9]}, "by_charge": {"+2": {"nearest_atoms_Å": {"N": [1.68, 1.68, 1.69, 1.69]}, "guest_off_its_site_Å": 0.01, "largest_move_of_a_host_atom_Å": 0.21, "the_cell's_moment_μB": 0, "highest_filled_orbital": {"eV": -0.3, "percent_on_the_guest": 0}, "lowest_empty_orbital": {"eV": 6.72, "percent_on_the_guest": 3}}, "0": {"nearest_atoms_Å": {"N": [1.75, 1.76, 1.77, 2.84]}, "guest_off_its_site_Å": 0.09, "largest_move_of_a_host_atom_Å": 0.85, "the_cell's_moment_μB": 0, "highest_filled_orbital": {"eV": 2.04, "percent_on_the_guest": 33}, "lowest_empty_orbital": {"eV": 6.74, "percent_on_the_guest": 8}}, "-2": {"nearest_atoms_Å": {"N": [1.81, 1.82], "Al": [2.51, 2.58]}, "guest_off_its_site_Å": 0.58, "largest_move_of_a_host_atom_Å": 0.82, "the_cell's_moment_μB": 0, "highest_filled_orbital": {"eV": 3.23, "percent_on_the_guest": 44}, "lowest_empty_orbital": {"eV": 6.84, "percent_on_the_guest": 10}}}}}, "structure": {"host": {"relaxed_in": "r²SCAN", "relaxed_by": "our DFT code", "cell": {"a": 10.019, "b": 6.231, "c": 7.364, "beta": 132.87}, "sites": [["Ga", "2a", 0, 0, 0], ["Al", "2a", 0.0854, 0, 0.6667], ["Al", "2a", 0.5012, 0, 0.0005], ["Al", "2a", 0.5827, 0, 0.666], ["Al", "4b", 0.2511, 0.2502, 0.5008], ["Al", "4b", 0.3348, 0.2494, 0.1681], ["N", "2a", 0.3109, 0, 0.0007], ["N", "2a", 0.3929, 0, 0.6667], ["N", "2a", 0.8052, 0, 1], ["N", "2a", 0.8928, 0, 0.6602], ["N", "4b", 0.0613, 0.2506, 0.5008], ["N", "4b", 0.1471, 0.2548, 0.1709]], "starting_structure": "an ordered model of a disordered alloy, made by putting other elements into a structure from the Materials Project or the Crystallography Open Database and relaxing it with the learned potential PET-OMat"}, "defect_in_r²SCAN": {"supercell_vectors_Å": [[-5.009, -6.231, -5.396], [5.009, -6.231, 5.396], [-5.01, -6.231, 5.398]], "the_16_nearest_atoms_from_the_guest_by_charge_Å": {"+2": [["N", 0.56, 0.03, -1.59], ["N", 0.57, 1.39, 0.77], ["N", 0.54, -1.39, 0.8], ["N", -1.69, 0.01, 0.0], ["Al", -2.47, -1.59, 0.92], ["Al", -2.49, 0.0, -1.83], ["Al", 2.55, -0.01, -1.77], ["Al", 2.55, -1.54, 0.88], ["Al", -2.5, 1.6, 0.91], ["Al", 2.56, 1.54, 0.89], ["Al", -0.01, 1.59, -2.68], ["Al", -0.02, 3.13, -0.03], ["Al", -0.01, -1.53, 2.73], ["Ga", -0.03, 1.53, 2.73], ["Al", -0.02, -3.13, -0.03], ["Ga", -0.02, -1.6, -2.7]], "0": [["N", 0.65, 0.02, -1.64], ["N", 0.67, 1.43, 0.79], ["N", 0.63, -1.44, 0.83], ["N", -2.83, 0.01, -0.01], ["Al", -0.08, 3.06, -0.01], ["Ga", -0.09, 1.53, 2.66], ["Al", -0.08, -3.07, -0.01], ["Al", -0.07, -1.53, 2.67], ["Al", -0.07, 1.54, -2.67], ["Ga", -0.08, -1.55, -2.68], ["Al", 2.57, -1.54, 0.88], ["Al", 2.58, -0.01, -1.77], ["Al", 2.6, 1.53, 0.88], ["N", 3.18, -0.01, 0.0], ["Al", -2.69, -1.56, 0.9], ["Al", -2.71, 0.0, -1.82]], "-2": [["N", 0.93, 1.07, 1.14], ["N", 0.87, -0.48, -1.54], ["Al", 0.08, 2.48, 0.19], ["Al", 0.09, 1.05, -2.36], ["N", -2.61, -0.53, 0.24], ["N", 0.9, -2.4, 1.33], ["Al", -2.5, 1.05, 1.13], ["Al", -2.52, -0.51, -1.57], ["Ga", 0.14, 0.99, 2.92], ["N", 0.77, 2.59, -1.54], ["Ga", 0.13, -2.07, -2.38], ["Al", 2.76, -0.54, -1.49], ["Al", 2.8, 0.99, 1.16], ["N", -1.84, 2.61, 0.27], ["N", -1.84, 1.03, -2.47], ["Al", -2.43, -2.09, 1.15]]}}}, "notes": {"on all the methods": ["Charges from +2 to −4 were calculated, in a supercell of 64 atoms whose images lie 9.6 Å apart. There, at one mean-value k-point, away from Γ, VASP relaxed 188 defect structures with PBEsol, and then, with r²SCAN, the best at each charge that the defect held. A relaxation stops, often at its first step in the second functional, once it is predicted to gain under 4 meV more in the first or 8 meV in the second (16 after its first step), and that gain is counted. One that runs out of steps may have up to 50 meV left. The size correction (after Kumagai and Oba) uses a static permittivity of 8.0 to 9.3 by axis. Of the structures in PBEsol, 52 began from random distortions on the reported site, at charges of +2, 0, −1, −2 and −3. Where PBEsol left other forms near the best there, the lowest few were relaxed in r²SCAN too. Last, 18 in PBEsol began from the best structure of a nearby charge. That stage found no clearly lower state that is counted. Since the first supercell's size can decide between close structures, two more of them, at charges of −1 and −2, were relaxed in r²SCAN in a larger one too. No clearly lower state came of that. Each of three sites of Al had its own search through the charges. The numbers here are for the site Al4, on which the defect costs least in r²SCAN, to within 0.05 eV, at a charge of 0. Of the five sites that Al has, only three were calculated.", "The levels on the other sites are only for information, and are from r²SCAN's energies in the first supercell, counted from HSE06's valence-band top. On Al5 it costs 0.08 eV more in mid-gap, and has (+2/0) at 3.89 eV; (0/−1) at 4.77 eV; (−1/−2) at 4.93 eV; (−2/−3) at 5.13 eV. On Al3 it costs 0.15 eV more in mid-gap, and has (+2/0) at 3.82 eV; (0/−2) at 4.66 eV.", "Only the nearest neighbours are listed, so longer bonds may be left out.", "An element's sites are numbered in the order in which the structure lists them.", "Every value leaves out spin–orbit coupling, which in r²SCAN hardly changes the host's gap.", "The host was relaxed with its symmetry kept. On a coarser k-mesh that both codes took, VASP's gap with the supercell's PAW files differs from our DFT code's in HSE06 by −0.008 eV (−0.2%), and in DD-RSH-CAM by −0.045 eV (−0.7%). The conduction-band bottom is set by our DFT code's gap, so depths below it from VASP's cells would change by as much against VASP's own.", "DD-RSH-CAM's share of exact exchange comes from the electronic permittivity in r²SCAN, and wasn't made self-consistent. Fitted to the screening in the random-phase approximation on r²SCAN's bands, its inverse range is 1.44 Å⁻¹.", "The search can still miss a lower structure. In 91 settled defects of a random sample, twelve further random starting structures at each charge that they held lowered the least energy at some Fermi level by over 0.1 eV in 11, in r²SCAN's first supercell. The median of those falls was 0.4 eV (17% of the gap), and the largest 1.9 eV. Counting unstable charges too, 27 of 424 states fell by over 0.1 eV. This record's values include no such further random structures.", "To scale any error here, 0.1 eV is 1.9% of this crystal's gap in HSE06. The tests and other runs of ours that the methods' notes cite mostly used earlier builds of the programs."], "on r²SCAN": ["Aligned by the mean electrostatic potential, HSE06's valence-band top lies 0.63 eV below r²SCAN's, and its conduction-band bottom 0.11 eV above r²SCAN's, whose gap is 4.48 eV with the supercell's settings. Unless it is said below, a deep level stays put while those edges move, so its depth changes by that edge's shift.", "With r²SCAN, VASP also relaxed the states that are stable or nearly so in a larger supercell, of 128 atoms whose images lie 11.8 Å apart, and corrected them likewise. That changed their energies by +0.04 eV at +2, +0.01 eV at +1, +0.03 eV at +1 with the electron trapped, +0.25 eV at 0, +0.22 eV at −1 and +0.33 eV at −2. The results include those changes, while the structures and the relaxation that follows a capture are the first cell's. Any other charge takes the change of the nearest one that was repeated without a trapped carrier. Counting from the valence-band top, the first cell alone gave (+2/0) at 3.91 eV; (0/−2) at 4.72 eV. A still larger cell might move (+2/0) by up to as much again, either way.", "The level (+2/0) takes more than one electron at once (negative U), and there the charge +1 lies 0.12 eV higher with its electron self-trapped (and its self-interaction taken out). The level (0/−2) takes more than one electron at once, but there the charge −1 lies 0.05 eV higher, so near that a negative U isn't shown.", "At a charge of +2, it has 4 N at 1.69 Å, where Al had 4 N at 1.89 Å. At a charge of 0, it has 3 N at 1.77 Å, where Al had 4 N at 1.89 Å (of which 1 N is now 2.83 Å away), and one N atom has moved 0.8 Å away from the defect's site. At a charge of −2, it has 2 N at 1.83 Å, where Al had 4 N at 1.89 Å (of which 2 N are now 2.67 to 2.89 Å away), and lies 0.6 Å off the site, and one N atom has moved 0.8 Å away from the defect's site.", "At a charge of −4 it or the atoms near it can rearrange, but the best such structure that was found misses being stable by 0.62 eV where it comes nearest: it has 1 N at 1.90 Å and 1 Al at 2.31 Å, where Al had 4 N at 1.89 Å (of which 3 N are now 2.44 to 2.91 Å away), and lies 0.8 Å off the site, and one N atom has moved 0.8 Å away from the defect's site.", "These energies put the crystal 2 meV per atom above its competing phases of other formulas, which is within the functional's error, so it is taken as level with them, which narrows the chemical potentials' range or fixes them.", "The following capture's numbers are only for information, and aren't settled, since one of its two states is never stable. At a charge of +1 the defect can capture a hole from the valence-band top, which frees 4.13 eV. The atoms then move, by 2.0 amu^½ Å in mass-weighted distance, and give 1.95 eV to phonons, so the emission peaks at 2.18 eV. Of that relaxation, 0.27 eV is the correction for the cell's size, mostly for the ions' polarisation beyond it. The motion and its forces are only those within the cell. By the forces that set off that motion, the phonons' mean energy is 77 meV, and so the Huang–Rhys factor is 25. That makes the band 0.91 eV wide at half its height in the cold, and 0.96 eV at 300 K. The two states' parabolas cross 0.61 eV up, which is the classical barrier to capture without light. Any error in HSE06's gap passes into these energies. This capture is at the level (+2/+1), 4.13 eV above the valence-band top and 1.10 eV below the conduction-band bottom. That isn't among the levels above, since the state at a charge of +1 misses being stable by 0.12 eV where it comes nearest. In that state the electron traps itself. 29% of its orbital is on one P, with 49% in all on three N nearby. The P's 4 bonds to N, of 1.69 Å, lengthen by between 0.08 and 0.12 Å. The P moves 0.21 Å relative to those neighbours.", "With the Fermi level at the valence-band top, the formation energy is 0.68 eV at a charge of +1. By these runs that charge is never stable.", "N₂ is taken as no richer than at 1000 K and 1 bar, and all else is at 0 K. With the Fermi level less than 1.72 eV above the valence-band top its energy is below zero, so it would form until it had pushed the Fermi level back.", "The size correction reaches 3.4 eV in the first supercell, so the energy at a charge of −3 and −4 is less sure. HSE06 often makes so wide a gap too narrow, by a few tenths of an eV or, in the widest, by over 2 eV, so levels may lie further from one edge or both than is given, and one just inside the true gap may be missed. The edges' error also passes into the formation energies of charged states, and of those with a shallow or localised carrier.", "The chemical potentials rest on energies at 0 K in r²SCAN, by our DFT code, of the elements, the host and any competing phases, each relaxed within its symmetry and searched for lower magnetic states in small cells. Those phases were picked from lists of known and predicted crystals by earlier calculations and learned potentials' estimates, so one may have been missed. Unmeasured cells that seem to be only the host with a little of the guest weren't counted."], "on HSE06": ["Our DFT code then relaxed the perfect cell and eight of the defect's structures in HSE06, on the same lattice. The perfect cell's atoms moved by up to 0.01 Å, which gained 0.01 eV, and the defect's structures were given the same moves beforehand. The valence-band top and the gap of 5.23 eV are HSE06's by our DFT code for the crystal's own cell, whose atoms were relaxed likewise, but on a k-mesh and with its symmetry kept. That hardly changed the gap.", "At each structure's end our DFT code searched for a lower electronic state, with the net spin free. The atoms were held in that search, so it can miss a state that is lower only once they have moved. For the states that count it found none more than 0.03 eV lower.", "With r²SCAN, VASP also relaxed the states that are stable or nearly so in a larger supercell, of 128 atoms whose images lie 11.8 Å apart, and corrected them likewise. That changed their energies by +0.04 eV at +2, +0.03 eV at +1, +0.25 eV at 0, +0.22 eV at −1 and +0.33 eV at −2. HSE06 wasn't run in that cell, and its energies at those charges are given the same changes. A still larger cell might move a level by up to as much again, either way. Any other charge takes the change of the nearest one that was repeated without a trapped carrier. Where its own electron is spread and not trapped, that state takes the change of the one without it.", "As the Fermi level rises through the gap, the defect's charge goes from +2 to 0, then −2. (+2/0) lies 3.94 eV above the valence-band top and 1.29 eV below the conduction-band bottom. It takes more than one electron at once (negative U), and there the charge +1 lies 0.68 eV higher. (0/−2) lies 4.69 eV above the valence-band top and 0.54 eV below the conduction-band bottom. It takes more than one electron at once (negative U), and there the charge −1 lies 0.15 eV higher.", "Counting from the valence-band top, the study from r²SCAN's energies, in the same gap, has (+2/0) at 4.01 eV; (0/−2) at 4.76 eV.", "At a charge of +2, it has 4 N at 1.69 Å, where Al had 4 N at 1.89 Å. At a charge of 0, it has 3 N at 1.77 Å, where Al had 4 N at 1.89 Å (of which 1 N is now 2.84 Å away), and one N atom has moved 0.9 Å away from the defect's site. At a charge of −2, it has 2 N at 1.82 Å, where Al had 4 N at 1.89 Å (of which 2 N are now 2.66 to 2.87 Å away), and lies 0.6 Å off the site, and one N atom has moved 0.8 Å away from the defect's site.", "At a charge of −4 it can rearrange, but the best such structure that was found misses being stable by 0.49 eV where it comes nearest: it has 1 N at 1.89 Å, where Al had 4 N at 1.89 Å (of which 3 N are now 2.44 to 2.91 Å away), and lies 0.8 Å off the site, and one N atom has moved 0.8 Å away from the defect's site.", "The defect's own relaxation in HSE06 gained 0.01 eV at +2, 0.02 eV at +1, 0.01 eV at 0, 0.02 eV at −1, 0.02 eV at −2, 0.02 eV at −3 and 0.01 eV at −4.", "The following capture's numbers are only for information, and aren't settled, since one of its two states isn't counted as stable. At a charge of −2 the defect can capture a hole from the valence-band top, which frees 4.54 eV. The atoms then move, by 1.5 amu^½ Å in mass-weighted distance, and give 0.84 eV to phonons, so the emission peaks at 3.70 eV. Of that relaxation, 0.21 eV is the correction for the cell's size, mostly for the ions' polarisation beyond it. The motion and its forces are only those within the cell. By the forces that set off that motion, the phonons' mean energy is 72 meV, and so the Huang–Rhys factor is 12. That makes the band 0.58 eV wide at half its height in the cold, and 0.61 eV at 300 K. The two states' parabolas cross 4.1 eV up, which is the classical barrier to capture without light. Any error in HSE06's gap passes into these energies. This capture is at the level (−1/−2), 4.54 eV above the valence-band top and 0.69 eV below the conduction-band bottom. That isn't among the levels above, since the state at a charge of −1 misses being stable by 0.15 eV where it comes nearest. In that state, with one unpaired electron and 43% of the atoms' spin on one P, it has 2 N at 1.76 Å, where Al had 4 N at 1.89 Å (of which 2 N are now 2.53 to 2.70 Å away), and lies 0.5 Å off the site, and one N atom has moved 0.8 Å away from the defect's site.", "HSE06 often makes so wide a gap too narrow, by a few tenths of an eV or, in the widest, by over 2 eV, so levels may lie further from one edge or both than is given, and one just inside the true gap may be missed."], "on DD-RSH-CAM": ["Our DFT code then relaxed the perfect cell and eight of the defect's structures in DD-RSH-CAM, on the same lattice. The perfect cell's atoms moved by up to 0.01 Å, which gained 0.00 eV, and the defect's structures were given the same moves beforehand. The valence-band top and the gap of 5.99 eV are DD-RSH-CAM's by our DFT code for the crystal's own cell, whose atoms were relaxed likewise, but on a k-mesh and with its symmetry kept. That hardly changed the gap. DD-RSH-CAM's share of exact exchange falls from 100% at short range to 23% at long range, which is the inverse of the crystal's electronic permittivity, and is half way between at 0.3 Å.", "At each structure's end our DFT code searched for a lower electronic state, with the net spin free. The atoms were held in that search, so it can miss a state that is lower only once they have moved. For the states that count it found none more than 0.03 eV lower.", "With r²SCAN, VASP also relaxed the states that are stable or nearly so in a larger supercell, of 128 atoms whose images lie 11.8 Å apart, and corrected them likewise. That changed their energies by +0.04 eV at +2, +0.03 eV at +1, +0.25 eV at 0, +0.22 eV at −1 and +0.33 eV at −2. DD-RSH-CAM wasn't run in that cell, and its energies at those charges are given the same changes. A still larger cell might move a level by up to as much again, either way. Any other charge takes the change of the nearest one that was repeated without a trapped carrier. Where its own electron is spread and not trapped, that state takes the change of the one without it.", "As the Fermi level rises through the gap, the defect's charge goes from +2 to 0, then −2. (+2/0) lies 4.55 eV above the valence-band top and 1.44 eV below the conduction-band bottom. It takes more than one electron at once (negative U), and there the charge +1 lies 0.73 eV higher. (0/−2) lies 5.27 eV above the valence-band top and 0.72 eV below the conduction-band bottom. It takes more than one electron at once (negative U), and there the charge −1 lies 0.15 eV higher.", "Counting from the valence-band top, the study from r²SCAN's energies, in HSE06's gap of 5.2 eV, has (+2/0) at 4.01 eV; (0/−2) at 4.76 eV. That puts (+2/0) 1.22 eV and (0/−2) 0.47 eV below HSE06's conduction-band bottom.", "At a charge of +2, it has 4 N at 1.68 Å, where Al had 4 N at 1.89 Å. At a charge of 0, it has 3 N at 1.76 Å, where Al had 4 N at 1.89 Å (of which 1 N is now 2.84 Å away), and one N atom has moved 0.9 Å away from the defect's site. At a charge of −2, it has 2 N at 1.81 Å, where Al had 4 N at 1.89 Å (of which 2 N are now 2.67 to 2.89 Å away), and lies 0.6 Å off the site, and one N atom has moved 0.8 Å away from the defect's site.", "At a charge of −4 it can rearrange, but the best such structure that was found misses being stable by 0.12 eV where it comes nearest: it has 1 N at 1.88 Å, where Al had 4 N at 1.89 Å (of which 3 N are now 2.46 to 2.93 Å away), and lies 0.8 Å off the site, and one N atom has moved 0.8 Å away from the defect's site.", "The defect's own relaxation in DD-RSH-CAM gained 0.01 eV at +2, 0.02 eV at +1, 0.01 eV at 0, 0.03 eV at −1, 0.03 eV at −2, 0.03 eV at −3 and 0.02 eV at −4.", "The following capture's numbers are only for information, and aren't settled, since one of its two states isn't counted as stable. At a charge of −2 the defect can capture a hole from the valence-band top, which frees 5.12 eV. The atoms then move, by 1.5 amu^½ Å in mass-weighted distance, and give 0.86 eV to phonons, so the emission peaks at 4.26 eV. Of that relaxation, 0.21 eV is the correction for the cell's size, mostly for the ions' polarisation beyond it. The motion and its forces are only those within the cell. By the forces that set off that motion, the phonons' mean energy is 74 meV, and so the Huang–Rhys factor is 12. That makes the band 0.59 eV wide at half its height in the cold, and 0.63 eV at 300 K. The two states' parabolas cross 5.3 eV up, which is the classical barrier to capture without light. Any error in DD-RSH-CAM's gap passes into these energies. This capture is at the level (−1/−2), 5.12 eV above the valence-band top and 0.87 eV below the conduction-band bottom. That isn't among the levels above, since the state at a charge of −1 misses being stable by 0.15 eV where it comes nearest. In that state, with one unpaired electron and 44% of the atoms' spin on one P, it has 2 N at 1.75 Å, where Al had 4 N at 1.89 Å (of which 2 N are now 2.55 to 2.72 Å away), and lies 0.5 Å off the site, and one N atom has moved 0.8 Å away from the defect's site."]}, "run_times": ["HSE06 single point, with a search for lower states, in our DFT code, 2 runs (64 atoms): 99 to 249 s each on 8 vCPUs (AMD EPYC, Intel Xeon).", "HSE06 relaxation, with a search for lower states, in our DFT code, 9 runs (64 atoms): 53 to 910 s each on 8 vCPUs (AMD EPYC, Intel Xeon).", "HSE06 band edges of the host in our DFT code (16 atoms): 16 s on 16 vCPUs (AMD EPYC).", "HSE06 relaxation of the host's own cell in our DFT code (16 atoms): 155 s on 8 vCPUs (Intel Xeon).", "HSE06 band edges of the host in our DFT code (16 atoms): 84 s on 8 vCPUs (Intel Xeon).", "DD-RSH-CAM single point, with a search for lower states, in our DFT code, 2 runs (64 atoms): 124 to 192 s each on 8 vCPUs (AMD EPYC).", "DD-RSH-CAM relaxation, with a search for lower states, in our DFT code, 9 runs (64 atoms): 70 to 851 s each on 8 vCPUs (AMD EPYC, Intel Xeon).", "DD-RSH-CAM band edges of the host in our DFT code (16 atoms): 28 s on 16 vCPUs (AMD EPYC).", "DD-RSH-CAM relaxation of the host's own cell in our DFT code (16 atoms): 94 s on 8 vCPUs (AMD EPYC).", "DD-RSH-CAM band edges of the host in our DFT code (16 atoms): 79 s on 8 vCPUs (AMD EPYC).", "HSE06 single point of a reference in our DFT code, 2 runs (1 to 4 atoms): 12 to 54 s each on 8 vCPUs (AMD EPYC, Intel Xeon).", "r²SCAN single point, with a search for lower states, in our DFT code, 4 runs (64 atoms): 20 to 55 s each on 8 vCPUs (AMD EPYC, Intel Xeon).", "r²SCAN single point of a reference in our DFT code, 2 runs (1 to 4 atoms): 3 to 4 s each on 8 vCPUs (AMD EPYC).", "G₀W₀ of the host in our DFT code (16 atoms): 24 s on 16 vCPUs (AMD EPYC).", "G₀W₀ of a doped supercell in our DFT code, 2 runs (64 atoms): 49 s each on 16 vCPUs (Intel Xeon)."]}